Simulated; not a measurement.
{"formula": "Zr2TiNiPd3As4", "space_group": "Pm", "property": "band gap", "method": {"name": "HSE06, without phonons or spin–orbit coupling", "program": "dft", "known_error": "In our tests HSE06 closed several narrow gaps, of up to 0.3 eV, and an optical one of 0.75 eV. A zero can also be false where the real crystal has a lower symmetry."}, "structure": {"cell": {"a": 6.466, "b": 3.832, "c": 7.618, "beta": 91.82}, "sites": [["Zr", "1a", 0, 0, 0], ["Zr", "1b", 0.0768, 0.5, 0.3772], ["Ti", "1a", 0.5045, 0, 0.8785], ["Ni", "1b", 0.6877, 0.5, 0.1278], ["Pd", "1a", 0.397, 0, 0.2607], ["Pd", "1a", 0.8959, 0, 0.6227], ["Pd", "1b", 0.1778, 0.5, 0.7485], ["As", "1a", 0.3255, 0, 0.5775], ["As", "1a", 0.7832, 0, 0.3011], ["As", "1b", 0.3073, 0.5, 0.0614], ["As", "1b", 0.7612, 0.5, 0.8185]], "relaxed_in": "r²SCAN", "starting_structure": "a calculated one from the Open Quantum Materials Database"}, "values": {"band_gap_eV": 0.0}, "ground_state": {"method": "r²SCAN", "program": "dft", "energy_above_hull_meV_per_atom": 19, "band_gap_eV": 0.0, "magnetic_order": "none"}, "notes_on_the_results": {"notes": ["The valence and conduction bands overlap, by at least 0.47 eV."]}, "run_times": {"this_property": ["HSE06 single point with band energies (11 atoms, 105 k-points, bands at 13 k-points): 56 s on 16 vCPUs (AMD EPYC)."]}}